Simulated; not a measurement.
{"formula": "Rb2CrF5", "space_group": "Pnma", "property": "lattice thermal conductivity", "of": {"temperature_K": 600}, "method": {"name": "the phonons' Boltzmann equation with three-phonon, four-phonon and isotope scattering but none by spins, and wave-like tunnelling between branches, on forces from r²SCAN+U", "program": "The DFT code, phono3py 4.13 and FourPhonon 1.3, with our own scripts for the force constants", "known_error": "In our tests near 300 K, some in PBEsol, crystals that were too anharmonic for this method or had imaginary modes came out at 0.3 to 4 times the measured value."}, "notes": ["The forces are those of the antiferromagnetic state that was calculated, at 0 K. Heat that the spins carry is left out, and so is their scattering of phonons. That scattering would lower the lattice's part, above all where the spins are disordered. In our test at 300 K, MnF₂, MnO and MnTe, and NiO and Fe₂O₃ with a U, came out at 0.7 to 1.4 times their measured conductivities, but Cr₂O₃ at 3.4 times.", "An element's sites are numbered in the order in which the structure lists them.", "Wavevectors q are in the reciprocal axes of the conventional cell.", "The remaining notes are on the crystal's structure and ground state.", "In our tests on five chlorides and bromides, the gap in r²SCAN with a U was up to 1.5 eV too narrow. We have tested no fluoride, whose gap may be several eV too narrow.", "r²SCAN+U can choose the wrong magnetic order, or give one to a crystal that really has none."], "caution": "Some of these results are doubtful; see the notes after them.", "structure": {"cell": {"a": 7.483, "b": 5.75, "c": 11.996}, "sites": [["Rb", "4c", 0.0103, 0.25, 0.2243], ["Rb", "4c", 0.352, 0.25, 0.9162], ["Cr", "4c", 0.3424, 0.25, 0.5618], ["F", "4a", 0, 0, 0], ["F", "4c", 0.2126, 0.25, 0.4235], ["F", "4c", 0.4863, 0.25, 0.6905], ["F", "8d", 0.1955, 0.0137, 0.6181]], "relaxed_in": "r²SCAN+U (U = 1 eV on Cr)", "starting_structure": "a measured one from the Crystallography Open Database"}, "values": {"conductivity_W_per_m_K": null}, "ground_state": {"method": "r²SCAN+U", "program": "dft", "energy_above_hull_meV_per_atom": 0, "magnetic_order": "antiferromagnetic"}, "notes_on_the_results": {"notes": ["The conductivity isn't settled, since in displacements as large as thermal motion's at 600 K the cubic forces are 31.4% of the harmonic ones, and we trust force constants of the lattice at rest only up to 30%. The fitted force constants give no imaginary phonon.", "Its phonons' widths are on average 12.4% of their frequencies, where we trust this perturbation theory only up to 8%. Without four-phonon scattering, whose calculated rates are unsure once they are so high, the mean width would be 7.2%. The solution itself came to 0.64 W/(m K), as a mean over directions. That and the figures below may be far off, and count as no values. In our tests, crystals that were too anharmonic mostly came out at 0.4 to 0.9 times their measured conductivities, but CuI at 4 times. The force constants were fitted to the forces in 46 randomly displaced supercells, with Born charges found by perturbation theory with PBEsol+U, on the crystal as relaxed in that, with a U of 2.8 eV on Cr.", "By direction, the solution came to 0.57 W/(m K) along a, 0.84 along b and 0.52 along c.", "The heat capacity is 2.47 MJ/(m³ K). In displacements as large as classical thermal motion's, the cubic forces are 31% of the harmonic ones. The strongest bonds set that figure, which says little of a loosely held atom. Over all the modes, most of which carry little heat, the phonons' widths are on average 12.4% of their frequencies, and would be 7.2% without four-phonon scattering. Four-phonon collisions make 27% of the scattering of those that carry the heat.", "Half of the heat is carried by phonons below 43 cm⁻¹, and nine tenths below 251, in a spectrum that reaches 601 and whose widest gap runs from 327 to 437. Half is carried by free paths of over 2.5 nm, in modes that hold 0.94% of the heat capacity. Half is carried by phonons that are faster than 2.0 km/s, and half by those that live longer than 1.2 ps. These medians follow whichever modes still carry the heat, so more scattering can raise them.", "By frequency, in steps of 50 cm⁻¹ from zero, the shares of the heat are 57, 20, 6, 4, 3, 3, 2, 0, 0 and 1%, with 4% above 500. By branch, counted from the lowest at each wavevector, the first 6 carry 21, 22, 11, 4, 4 and 3%, and the other 90 together 35%.", "These are the 8 modes with the largest shares of the heat on this mesh of 147 wavevectors, each with its number of equivalent wavevectors, its frequency, speed and lifetime, and their joint share: branch 3 at q = (0, 1/7, 0), ×2, 37 cm⁻¹, 4.2 km/s, 2.8 ps, 3.8%; branch 3 at q = (1/7, 0, 0), ×2, 24 cm⁻¹, 3.7 km/s, 4.3 ps, 3.0%; branch 1 at q = (1/7, 1/7, 0), ×4, 24 cm⁻¹, 2.3 km/s, 4.1 ps, 2.5%; branch 2 at q = (1/7, 0, 0), ×2, 14 cm⁻¹, 2.2 km/s, 10 ps, 2.5%; branch 2 at q = (1/7, 0, 1/3), ×4, 26 cm⁻¹, 2.1 km/s, 3.9 ps, 2.4%; branch 2 at q = (0, 1/7, 0), ×2, 20 cm⁻¹, 2.4 km/s, 5.4 ps, 2.3%; branch 2 at q = (1/7, 1/7, 1/3), ×8, 32 cm⁻¹, 2.1 km/s, 2.2 ps, 2.2%; branch 1 at q = (0, 1/7, 0), ×2, 19 cm⁻¹, 2.3 km/s, 5.6 ps, 2.2%. The modes nearest Γ also stand for the longer waves that the mesh misses, so their shares, and those of the lowest frequencies, depend on the mesh. The four-phonon rates are sampled at random, so the lifetime and share of a mode that is scattered mostly that way can be far off.", "It would be 21% higher without four-phonon scattering, the same with one isotope of each element, and the same by relaxation times. Tunnelling between modes gives 56% of it, or 0.36 W/(m K), which is left out of the shares of the heat above. Our own correction for the longest sound waves, which phono3py's mesh samples poorly, gives 7% of the conductivity. In grains of 100 nm, whose walls scatter every phonon, it is 0.63 W/(m K), or 98% as much. That includes 0.36 W/(m K) of tunnelling, which was calculated again with the walls' scattering added to the modes' widths. Of the heat in those grains, tunnelling aside, half is carried below 44 cm⁻¹ and nine tenths below 260, and the lowest three branches carry 51%. With tunnelling, the conductivity within such a grain is 0.55 W/(m K) along a, 0.82 along b and 0.51 along c. Tunnelling isn't calculated again for the mean values without four-phonon scattering and with one isotope of each element, but is held at 0.36 W/(m K).", "By the fitted force constants, the lowest optical mode at Γ is 37 cm⁻¹, with 60% of its kinetic energy on Rb (46% on Rb2 and 14% on Rb1) and 34% on F (17% on F4); and the lowest mode of the waves that double the cell, at q = (0, 0, 1/2), is 30 cm⁻¹, moving the atoms mostly along a, with 57% of its kinetic energy on Rb (35% on Rb2 and 22% on Rb1), 27% on F (12% on F4) and 15% on Cr. Under 40 cm⁻¹ the fit can be off by tens of cm⁻¹, and can hide a weak instability. A mode can be low because its atoms are heavy, so these shares needn't show which atom is held most loosely.", "At 600 K its phonons are strongly damped. Heat then also shifts their frequencies, which is left out, and can change the value by a third or more.", "A separate calculation of its harmonic spectrum, by frozen waves, found no imaginary mode at its own wavevectors."]}, "run_times": {"this_property": ["Drawing of randomly displaced supercells: 2 s on 4 vCPUs (AMD EPYC).", "r²SCAN+U single point, 50 runs (spin-polarised): from 11 s (96 atoms, 2 k-points) to 2.1 min (160 atoms, 6 k-points) on 16 vCPUs (AMD EPYC), summing to 35 min.", "PBEsol+U single point (32 atoms, 16 k-points, spin-polarised): 34 s on 4 vCPUs (AMD EPYC).", "PBEsol+U single point (32 atoms, 80 k-points, spin-polarised): 32 s on 16 vCPUs (AMD EPYC).", "PBEsol+U relaxation (32 atoms, 16 k-points, spin-polarised, 4 steps): 20 s on 16 vCPUs (AMD EPYC).", "PBEsol+U single point with band energies, 2 runs (32 atoms, 80 k-points, spin-polarised): 57 s (bands at 59 k-points) and 72 s (bands at 58 k-points) on 16 vCPUs (AMD EPYC).", "PBEsol+U DFPT permittivity and Born charges with their ground state (32 atoms, 16 k-points, further k-points of its own for the field's response, spin-polarised): 52 s on 16 vCPUs (AMD EPYC).", "phono3py and FourPhonon, phonon Boltzmann transport with three-phonon scattering and randomly sampled four-phonon processes, after a fit of force constants to given forces (32 atoms, 147 three-phonon q-points): 8.2 min on 16 vCPUs (AMD EPYC).", "Together these used 13 vCPU-hours."]}}